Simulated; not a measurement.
{"formula": "Gd6Ni2Sn", "space_group": "Immm", "property": "magnetic ground state among collinear orders", "method": {"name": "r²SCAN", "program": "dft", "known_error": "On compounds whose moments are Gd's in our tests, it told rightly whether a magnet has a net moment or is an antiferromagnet in 74 of 88, and gave a net moment to 14 of the 68 antiferromagnets. Its competing phases and elements may have used any of our builds. Put on one zero, their energies agreed within 0.13 meV per atom in nine of ten, but about one magnetic run in fifty ended in another state."}, "notes": ["The moments are spins alone, and a site's is that within a sphere whose radius is about 0.4 of its atom's shortest bond.", "A label such as Gd1 counts that element's sites, in the structure's order.", "The values with spin–orbit coupling rest on a further run, with no atom moved and the spins started along c. All the others leave it out.", "r²SCAN can choose the wrong magnetic order in a metal."], "caution": "Some of these results are doubtful; see the notes after them.", "values": {"magnetic_order": "antiferromagnetic", "kind_of_order_is_decided_in_this_method": true, "net_moment_μB_per_formula_unit": 0.0, "site_moments_μB": {"Gd1": [7.29, -7.29], "Gd2": [7.19, -7.19], "Gd3": [7.26, -7.26], "Ni1": [0.03, -0.03], "Sn1": [0.19, -0.19], "Sn2": [0.08, -0.08]}, "with_spin_orbit": {"sizes_of_spin_moments_μB": {"Gd": 7.22, "Sn": {"from": 0.08, "to": 0.19}}}, "without_it_on_the_same_k_points": {"sizes_of_spin_moments_μB": {"Gd": 7.25, "Sn": {"from": 0.08, "to": 0.19}}}, "list_of_orders": [{"order": "the ground state's order (spins opposed in all of the Gd1–Gd2 pairs at 3.43 Å, none of the Gd3–Gd3 pairs at 3.56 Å, none of the Gd1–Gd3 pairs at 3.58 Å and none of the Gd1–Gd2 pairs at 3.61 Å)", "energy_meV_per_magnetic_atom": -40}, {"order": "parallel spins", "energy_meV_per_magnetic_atom": 0}, {"order": "spins opposed in none of the Gd1–Gd2 pairs at 3.43 Å, none of the Gd3–Gd3 pairs at 3.56 Å, none of the Gd1–Gd3 pairs at 3.58 Å and all of the Gd1–Gd2 pairs at 3.61 Å", "energy_meV_per_magnetic_atom": 1.8}]}, "structure": {"cell": {"a": 9.318, "b": 9.632, "c": 10.489}, "sites": [["Gd", "8l", 0, 0.3009, 0.2329], ["Gd", "8m", 0.1894, 0, 0.1718], ["Gd", "8n", 0.2971, 0.3132, 0], ["Ni", "4g", 0, 0.1496, 0], ["Ni", "4i", 0, 0, 0.3794], ["Sn", "2b", 0, 0.5, 0.5], ["Sn", "2d", 0.5, 0, 0.5]], "relaxed_in": "r²SCAN", "starting_structure": "a calculated one from the Open Quantum Materials Database"}, "ground_state": {"method": "r²SCAN", "program": "dft", "energy_above_hull_meV_per_atom": 37}, "notes_on_the_results": {"notes": ["By their coarse meshes of k-points, the list's energies can be several meV off.", "Spins are opposed in all of the Gd1–Gd2 pairs at 3.45 Å and in none of the Gd2–Gd2 pairs at 3.53 Å.", "This is the lowest state found from 22 collinear starts. The list's distances and energies, per Gd, are from rougher runs with fewer k-points, on the structure relaxed from parallel spins. With the two compared states relaxed and with the full k-points, this state lies 44 meV per Gd below parallel spins. The list leaves out further states, from +13.9 up."]}}